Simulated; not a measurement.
{"formula": "SrVO3", "space_group": "P4/mbm", "property": "altermagnetism and spin splitting", "method": {"name": "r²SCAN+U (U = 1 eV on V)", "program": "dft", "known_error": "Its classing of a given order agreed with a second analysis for all 137 antiferromagnets in our tests, so it is as sure as the calculated order and structure."}, "notes": ["These values belong to the calculated collinear order, which may well not be the real one, and another order would have others.", "The remaining notes are on the crystal's structure and ground state.", "r²SCAN+U can choose the wrong magnetic order, or give one to a crystal that really has none.", "A U can give moments to a compound with one d electron that really has none, as it does the metal SrVO₃, and VO₂, whose ions really pair."], "values": {"is_altermagnet": false, "largest_spin_moment_within_a_sphere_μB": 0.74, "best_other_order_less_best_altermagnet_meV_per_magnetic_atom": -68}, "structure": {"cell": {"a": 5.406, "c": 3.936}, "sites": [["Sr", "2a", 0, 0, 0], ["V", "2c", 0, 0.5, 0.5], ["O", "2d", 0, 0.5, 0], ["O", "4h", 0.2407, 0.7407, 0.5]], "relaxed_in": "r²SCAN+U (U = 1 eV on V)", "starting_structure": "a calculated one from the Open Quantum Materials Database"}, "ground_state": {"method": "r²SCAN+U", "program": "dft", "energy_above_hull_meV_per_atom": 0, "magnetic_order": "antiferromagnetic"}, "notes_on_the_results": {"notes": ["In the calculated order, spins are parallel out to 3.82 Å, and opposed in all of the V–V pairs at 3.94 Å and in none at 5.41 Å. The real crystal's pattern can be another.", "It isn't an altermagnet, since a translation takes one spin's atoms to the other's, which makes the two spins' bands the same at every k-point. Of the orders that were searched, the best altermagnet lies 68 meV per V higher. That compares the best order of each sort on the structure and k-points of the search's rougher runs, and so leaves out what each gains by relaxing.", "The remaining notes are on the crystal's structure and ground state.", "The crystal's relaxation began in space group Pnma with 20 atoms in the primitive cell, and ended within 0.03 Å of the higher symmetry of space group P4/mbm."]}}